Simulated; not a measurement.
{"formula": "RbCeSeS", "space_group": "R3m", "property": "magnetic ground state among collinear orders", "method": {"name": "r²SCAN+rVV10", "program": "dft", "known_error": "On compounds of Ce, Yb and the actinides in our tests, it told rightly whether a magnet has a net moment or is an antiferromagnet in 29 of 41, and gave moments to 30 of 43 that have no magnetic order. Its competing phases and elements may have used any of our builds. Put on one zero, their energies agreed within 0.13 meV per atom in nine of ten, but about one magnetic run in fifty ended in another state."}, "notes": ["The moments are spins alone, and a site's is that within a sphere whose radius is about 0.4 of its atom's shortest bond.", "r²SCAN leaves the 4f electron of trivalent Ce at the Fermi level, which can make an insulator a metal. A partly filled 4f shell has several states in r²SCAN, and a calculation can end in one that is up to 0.1 eV per atom above the lowest.", "The moment on Ce is the spin alone, without the orbital moment, which opposes the spin and is usually larger."], "caution": "Some of these results are doubtful; see the notes after them.", "structure": {"cell": {"a": 4.315, "c": 23.213}, "sites": [["Rb", "3a", 0, 0, 0], ["Ce", "3a", 0, 0, 0.4947], ["Se", "3a", 0, 0, 0.2324], ["S", "3a", 0, 0, 0.765]], "relaxed_in": "r²SCAN+rVV10", "starting_structure": "a calculated one from the Open Quantum Materials Database"}, "values": {"magnetic_order": "ferromagnetic", "kind_of_order_is_decided_in_this_method": false, "net_moment_μB_per_formula_unit": 1.0, "magnetisation_T": 0.093, "site_moments_μB": {"Ce": 1.0}, "list_of_orders": [{"order": "spins opposed in 2/3 of the Ce–Ce pairs at 4.32 Å, 1/3 at 7.47 Å and 1/3 at 8.13 Å", "energy_meV_per_magnetic_atom": -0.2}, {"order": "spins opposed in 2/3 of the Ce–Ce pairs at 4.32 Å, 2/3 at 7.47 Å and 1/3 at 8.13 Å", "energy_meV_per_magnetic_atom": -0.1}, {"order": "spins opposed in 2/3 of the Ce–Ce pairs at 4.32 Å, 2/3 at 7.47 Å and 2/3 at 8.13 Å", "energy_meV_per_magnetic_atom": 0.0}, {"order": "parallel spins", "energy_meV_per_magnetic_atom": 0}]}, "ground_state": {"method": "r²SCAN+rVV10", "program": "dft", "energy_above_hull_meV_per_atom": 4}, "notes_on_the_results": {"notes": ["By their coarse meshes of k-points, the list's energies can be several meV off.", "The lowest orders that were compared lie within 1 meV per magnetic atom of each other, so in this method the crystal would order only below about 10 K, if at all, unless other pairs of spins couple more strongly.", "The magnetic order is undecided, since the lowest states are too close to rank with confidence. One of them has opposed spins and no net moment, and the values are for another.", "No state is clearly lower than this one, of those found from six collinear starts. The list's distances and energies, per Ce, are from rougher runs with fewer k-points, on the structure relaxed from parallel spins. With the full k-points, and relaxed only where that promised a gain, the best other state lies 0.2 meV per Ce lower. That is so slight that parallel spins are shown by convention. The gap depends on the order: in r²SCAN+rVV10 and on the same k-points, another state, with opposed spins and no net moment, has a gap that is 0.08 eV wider. The list leaves out further states, from 0.0 up.", "Beside the open 4f shell of trivalent Ce, the gap in r²SCAN+rVV10 usually opens at the 4f levels, and one of this size was typically a third of HSE06's in our tests."]}}